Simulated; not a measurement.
{"formula": "NaLa2OsO6", "space_group": "P2_1/c", "property": "magnetic ordering temperature, exchange couplings and magnons", "method": {"name": "r²SCAN fit to collinear orders' energies, with a classical Monte Carlo", "program": "The DFT code and UppASD 6.0.2", "known_error": "On insulators in our tests, it came within a quarter of the measured ordering temperature for 8 of 17, and was mostly too high."}, "notes": ["These values belong to the calculated collinear order, which may well not be the real one, and another order would have others.", "The couplings are from the energies of collinear orders, with the relaxed crystal held. 17 runs were made, in cells of up to 40 atoms. The k-meshes have 16 to 36 points.", "The model leaves out anisotropy, which can hold a collinear order against a small gain.", "The Curie–Weiss temperature is much rougher than an ordering temperature, and can have the wrong sign where couplings compete.", "A coupling's neighbours are the number of such pairs that an atom of its first site has, on average.", "With the same couplings, quantum spins S would have mean-field and Curie–Weiss temperatures (S + 1)/S times as large as these classical ones.", "The values leave out spin–orbit coupling.", "The remaining notes are on the crystal's structure and ground state.", "With spin–orbit coupling a gap in r²SCAN is usually too narrow, so it needn't be nearer the real one than the gap without.", "The magnetic orders were compared without spin–orbit coupling, which is strong on Os, and can change which is lowest.", "r²SCAN can choose the wrong magnetic order, or give one to a crystal that really has none."], "caution": "Some of these results are doubtful; see the notes after them.", "structure": {"cell": {"a": 5.619, "b": 5.951, "c": 9.771, "beta": 124.52}, "sites": [["Na", "2a", 0, 0, 0], ["La", "4e", 0.2311, 0.0641, 0.7476], ["Os", "2d", 0.5, 0, 0.5], ["O", "4e", 0.1638, 0.176, 0.4511], ["O", "4e", 0.269, 0.7215, 0.4383], ["O", "4e", 0.3765, 0.0425, 0.269]], "relaxed_in": "r²SCAN", "starting_structure": "a measured one from the Crystallography Open Database"}, "values": {"neel_temperature_K": null, "mean_field_temperature_K": null, "curie_weiss_temperature_K": -67, "model_keeps_the_order": false, "magnon_bandwidth_meV": null, "mean_spins_with_what_they_induce_μB": {"Os": 3.0}, "chief_couplings": [{"pair": "Os–Os", "distance_Å": 5.62, "neighbours": 2, "spins": "opposed", "J_meV": -0.14}, {"pair": "Os–Os", "distance_Å": 5.72, "neighbours": 4, "spins": "half opposed", "J_meV": -0.74}, {"pair": "Os–Os", "distance_Å": 5.76, "neighbours": 4, "spins": "half opposed", "J_meV": -2.05}, {"pair": "Os–Os", "distance_Å": 5.95, "neighbours": 2, "spins": "opposed", "J_meV": -2.89}, {"pair": "Os–Os", "distance_Å": 8.19, "neighbours": 2, "spins": "parallel", "J_meV": -0.09}]}, "measured": ["Measurements find no magnetic order, by neutron scattering and μSR (with its spins frozen in short-range order; quoted by Kermarrec et al., arXiv:1410.0725, 2014).", "The measured Weiss temperature is −74 K, from the magnetic susceptibility (quoted by Aczel et al., arXiv:1209.4882, 2012).", "A measured Weiss temperature is the intercept of a fit, and depends on the range that is fitted and on the crystal field as well as on the exchange.", "Measured: Curie-Weiss temperature -74 K (from the magnetic susceptibility)."], "ground_state": {"method": "r²SCAN", "program": "dft", "energy_above_hull_meV_per_atom": 0, "magnetic_order": "antiferromagnetic"}, "notes_on_the_results": {"notes": ["They are fitted to E = −Σ J e·e over pairs of unit vectors, so a positive J favours parallel spins. There are 6 couplings, out to 8.2 Å, which take in those of longer bonds. Of the couplings, 1 is too small to tell from none, and taken as none. The fit misses the energies by 0.06 meV per spin, where those energies span 12 meV per spin.", "All of one atom's couplings add up to: Os +5.87 meV. In such a sum each counts as positive where it favours this order. In the model, parallel spins lie 12 meV per spin above this order, with the structure held.", "Cooled in UppASD, the model ends in a spiral or canted state, 1.2 meV per spin below this order. That gain is 29.2% of the cooled state's energy. In that state the Os–Os pairs at 5.76 Å that are parallel in this order have a mean cosine of −0.50, and the Os–Os pairs at 5.95 Å that are opposed in this order have a mean cosine of −0.50.", "In a classical Monte Carlo (UppASD) the cooled state orders at 15 K, against 32 K in mean field. Since that state isn't the collinear order that was calculated, neither of its temperatures is given as a value.", "The remaining notes are on the crystal's structure and ground state.", "The ground state's band edges weren't searched for again with spin–orbit coupling, so its gap with that may be too wide.", "Without a U, the gap in r²SCAN of a compound with moments on an open d shell can be several times too narrow."]}, "run_times": {"this_property": ["r²SCAN single point, 16 runs (spin-polarised): from 10 s to 24 s (both of those: 40 atoms, 16 k-points) on 16 vCPUs (AMD EPYC), summing to 4.3 min.", "r²SCAN single point (20 atoms, 36 k-points, spin-polarised): 19 s on 4 vCPUs (AMD EPYC).", "UppASD, classical Heisenberg Monte Carlo temperature scan with the model's ground state (4 spins and 28 couplings per cell, supercells of some thousands of spins): 21 s on 16 vCPUs (AMD EPYC).", "Together these used 76 vCPU-minutes."]}}